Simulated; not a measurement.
{"formula": "Ga2SnO4", "space_group": "Ama2", "property": "Raman spectrum", "method": {"name": "harmonic modes at Γ, from force constants, Born charges and Raman tensors by perturbation theory in r²SCAN, with Placzek's formula for a powder's areas at 532 nm and 300 K, off resonance", "program": "The DFT code, with our own scripts for the modes, their symmetries and their areas", "known_error": "In our tests on 40 insulators, half of 110 measured Raman lines were met within 1.4%, and nine in ten within 7%; the line of largest area was the one that is measured strongest in 8 of 10 crystals (whose spectra we took from memory), and no efficiency was set against a measured one."}, "notes": ["Strongest means of largest area. Widths aren't calculated, and a narrow line may stand taller.", "Only a few kinds of bond are examined in naming a mode's motion, so it may also stretch others.", "The values leave out spin–orbit coupling.", "The remaining notes are on the crystal's structure and ground state.", "The gap in r²SCAN is typically 20 to 30% too narrow, by our tests."], "caution": "Some of these results are doubtful; see the notes after them.", "values": {"lines_allowed_by_symmetry": 39, "strongest_line_cm-1": 104, "strongest_line_percent_of_area": 19, "strongest_line_efficiency_1e-9_per_cm_per_sr": 130, "total_efficiency_1e-9_per_cm_per_sr": 700, "lines": [{"frequency_cm-1": 47, "symmetry": "B1", "area_percent_of_strongest": null, "kinetic_energy_and_motion": "Ga 55%, O 24%, Sn 21%"}, {"frequency_cm-1": 55, "symmetry": "B2", "area_percent_of_strongest": 67, "kinetic_energy_and_motion": "Sn 52%, O 36%"}, {"frequency_cm-1": 93, "symmetry": "B1", "area_percent_of_strongest": 52, "kinetic_energy_and_motion": "O 55%, Sn 30%"}, {"frequency_cm-1": 104, "symmetry": "A1", "area_percent_of_strongest": 100, "kinetic_energy_and_motion": "Sn 85%"}, {"frequency_cm-1": 111, "symmetry": "A2", "area_percent_of_strongest": 4, "kinetic_energy_and_motion": "Ga 67%, O 26%"}, {"frequency_cm-1": 113, "symmetry": "B2", "area_percent_of_strongest": 6, "kinetic_energy_and_motion": "Sn 41%, O 31%, Ga 28%"}, {"frequency_cm-1": 123, "symmetry": "A2", "area_percent_of_strongest": 32, "kinetic_energy_and_motion": "Sn 76%"}, {"frequency_cm-1": 161, "symmetry": "A2", "area_percent_of_strongest": "<1", "kinetic_energy_and_motion": "Ga 71%, O 24%"}, {"frequency_cm-1": 162, "symmetry": "B2", "area_percent_of_strongest": "<1", "kinetic_energy_and_motion": "O 39%, Sn 38%, Ga 23%"}, {"frequency_cm-1": 165, "symmetry": "A1", "area_percent_of_strongest": 8, "kinetic_energy_and_motion": "Sn 59%, Ga 26%, O 15%"}, {"frequency_cm-1": 189, "symmetry": "A2", "area_percent_of_strongest": 1, "kinetic_energy_and_motion": "O 76%"}, {"frequency_cm-1": 192, "symmetry": "A1", "area_percent_of_strongest": 8, "kinetic_energy_and_motion": "Ga 54%, O 43%"}, {"frequency_cm-1": 209, "symmetry": "B1", "area_percent_of_strongest": 3, "kinetic_energy_and_motion": "O 51%, Ga 39%"}, {"frequency_cm-1": 231, "symmetry": "B2", "area_percent_of_strongest": "<1", "kinetic_energy_and_motion": "Ga 46%, O 40%"}, {"frequency_cm-1": 241, "symmetry": "A2", "area_percent_of_strongest": "<1", "kinetic_energy_and_motion": "Ga 68%, O 31%"}, {"frequency_cm-1": 243, "symmetry": "B1", "area_percent_of_strongest": 3, "kinetic_energy_and_motion": "O 72%, Ga 27%"}, {"frequency_cm-1": 249, "symmetry": "A1", "area_percent_of_strongest": 3, "kinetic_energy_and_motion": "O 93%"}, {"frequency_cm-1": 257, "symmetry": "A1", "area_percent_of_strongest": 10, "kinetic_energy_and_motion": "Ga 75%, O 20%"}, {"frequency_cm-1": 274, "symmetry": "B2", "area_percent_of_strongest": 1, "kinetic_energy_and_motion": "Ga 65%, O 27%"}, {"frequency_cm-1": 279, "symmetry": "B1", "area_percent_of_strongest": 1, "kinetic_energy_and_motion": "Ga 84%, O 15%"}, {"frequency_cm-1": 311, "symmetry": "B2", "area_percent_of_strongest": "<1", "kinetic_energy_and_motion": "O 88%"}, {"frequency_cm-1": 353, "symmetry": "A1", "area_percent_of_strongest": 73, "kinetic_energy_and_motion": "O 74%, Ga 21%"}, {"frequency_cm-1": 372, "symmetry": "B2", "area_percent_of_strongest": 4, "kinetic_energy_and_motion": "O 61%, Ga 32%"}, {"frequency_cm-1": 394, "symmetry": "A2", "area_percent_of_strongest": 3, "kinetic_energy_and_motion": "O 65%, Ga 35%"}, {"frequency_cm-1": 399, "symmetry": "A1", "area_percent_of_strongest": 82, "kinetic_energy_and_motion": "O 59%, Ga 40%"}, {"frequency_cm-1": 484, "symmetry": "A1", "area_percent_of_strongest": 1, "kinetic_energy_and_motion": "O 82%, Ga 16%"}, {"frequency_cm-1": 487, "symmetry": "B2", "area_percent_of_strongest": 2, "kinetic_energy_and_motion": "O 87%"}, {"frequency_cm-1": 513, "symmetry": "A2", "area_percent_of_strongest": 15, "kinetic_energy_and_motion": "O 85%; stretches Ga–O"}, {"frequency_cm-1": 520, "symmetry": "B1", "area_percent_of_strongest": 2, "kinetic_energy_and_motion": "O 82%, Ga 18%; stretches Ga–O"}, {"frequency_cm-1": 538, "symmetry": "A1", "area_percent_of_strongest": 30, "kinetic_energy_and_motion": "O 94%"}, {"frequency_cm-1": 581, "symmetry": "B2", "area_percent_of_strongest": 1, "kinetic_energy_and_motion": "O 84%, Ga 16%; stretches Ga–O"}, {"frequency_cm-1": 645, "symmetry": "B1", "area_percent_of_strongest": 1, "kinetic_energy_and_motion": "O 92%; stretches Ga–O"}, {"frequency_cm-1": 651, "symmetry": "A2", "area_percent_of_strongest": 2, "kinetic_energy_and_motion": "O 89%; stretches Ga–O"}, {"frequency_cm-1": 667, "symmetry": "A1", "area_percent_of_strongest": 2, "kinetic_energy_and_motion": "O 90%; stretches Ga–O"}, {"frequency_cm-1": 678, "symmetry": "B1", "area_percent_of_strongest": "<1", "kinetic_energy_and_motion": "O 94%; stretches Ga–O"}, {"frequency_cm-1": 687, "symmetry": "B2", "area_percent_of_strongest": "<1", "kinetic_energy_and_motion": "O 93%; stretches Ga–O"}, {"frequency_cm-1": 721, "symmetry": "A2", "area_percent_of_strongest": 2, "kinetic_energy_and_motion": "O 93%; stretches Ga–O"}, {"frequency_cm-1": 793, "symmetry": "B2", "area_percent_of_strongest": "<1", "kinetic_energy_and_motion": "O 94%; stretches Ga–O"}, {"frequency_cm-1": 798, "symmetry": "B1", "area_percent_of_strongest": "<1", "kinetic_energy_and_motion": "O 95%; stretches Ga–O"}], "optical_modes_by_where_symmetry_allows_them": {"Raman": "9A2", "Raman and infrared": "10A1 + 9B1 + 11B2"}, "mean_electronic_permittivity": 3.93}, "structure": {"cell": {"a": 8.456, "b": 9.568, "c": 5.162}, "sites": [["Ga", "8c", 0.0514, 0.1704, 0], ["Sn", "4b", 0.25, 0.0469, 0.4752], ["O", "4a", 0, 0, 0.1324], ["O", "4b", 0.25, 0.1855, 0.158], ["O", "8c", 0.07, 0.1895, 0.647]], "relaxed_in": "r²SCAN", "starting_structure": "a calculated one, made by putting other elements into a structure from the Materials Project or the Crystallography Open Database and relaxing it with the learned potential PET-OMat"}, "ground_state": {"method": "r²SCAN", "program": "dft", "energy_above_hull_meV_per_atom": 69, "magnetic_order": "none"}, "notes_on_the_results": {"notes": ["Its lines under 50 cm⁻¹ aren't counted among the strongest, in the shares or in the efficiencies. They lie close to the laser's own line, and their areas go nearly as the inverse square of an unsure frequency. As calculated, and in percent of the strongest line above 50 cm⁻¹, the area is 16 at 47 cm⁻¹.", "The line at 399 cm⁻¹ is 82% as strong as the strongest, so a small error could make them change places.", "In the vibration at 104 cm⁻¹, with the largest move of an atom taken as 0.1 Å, the first-order changes of length include 0.00 to +0.06 Å for Sn–O (2.11 to 2.23 Å long, and changing most at 2.23).", "For the three strongest lines above 50 cm⁻¹, the sites with at least 15% of the kinetic energy are: Sn (85%) in the A1 line at 104 cm⁻¹; O1 (51%) and Ga (40%) in the A1 line at 399 cm⁻¹; O2 (68%) and Ga (21%) in the A1 line at 353 cm⁻¹. An element's sites are numbered in the structure's order.", "Polar modes are given at their transverse frequencies, with only the Raman area that is scattered within about 15 cm⁻¹ of those. Their longitudinal and oblique waves scatter at other frequencies, up to 825 cm⁻¹, and are left out of the lines, the total and the shares.", "A separate calculation of its harmonic spectrum, by frozen waves, found no imaginary mode at its own wavevectors."]}, "run_times": {"this_property": ["r²SCAN DFPT Γ-point phonons, permittivity and Born charges with their ground state (14 atoms, 48 k-points, further k-points of its own for the field's response): 34 s on 16 vCPUs (AMD EPYC).", "r²SCAN DFPT Raman tensors and χ⁽²⁾ with their ground state (14 atoms, 18 k-points, 75-point k-mesh for the density and further k-points of its own for the field's response): 53 s on 16 vCPUs (AMD EPYC).", "Together these used 23 vCPU-minutes."]}}